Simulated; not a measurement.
{"formula": "In2AlF5", "space_group": "C2/c", "property": "relaxed structure and formation energy", "method": {"name": "r²SCAN+rVV10", "program": "dft", "known_error": "On layered crystals in our tests, it missed measured formation enthalpies by 0.08 eV per atom and volumes by 1.9% on average; but in 131 F-rich crystals, r²SCAN+rVV10, mostly without a U, made every volume smaller than the measured one, by 6% on average. Its competing phases and elements may have used any of our builds. Put on one zero, their energies agreed within 0.13 meV per atom in nine of ten, but about one magnetic run in fifty ended in another state."}, "notes": ["A learned potential took the relaxation's first steps, and DFT finished it. No distortion of lower symmetry was looked for, except any that an order of spins or orbitals brings, so the crystal may be unstable against one.", "The hull is built from a list of measured and predicted phases of these elements, in the same method. Most of those were relaxed by a learned potential and then loosely by DFT, which in a few left the potential's cell as it was.", "A label such as F1 counts that element's sites, in the structure's order.", "The formation energy is relative to fcc In, fcc Al and F₂ molecules.", "The gap of a halide in r²SCAN+rVV10 is typically 25 to 35% too narrow, by our tests."], "values": {"formation_energy_eV_per_atom": -2.859, "energy_above_hull_meV_per_atom": 42, "cohesive_energy_eV_per_atom": 4.54, "band_gap_eV": 2.14, "gap_is_direct": false, "least_direct_gap_eV": 2.33, "density_g_per_cm3": 4.88, "volume_Å3_per_atom": 14.94, "magnetic_order": "none", "dimensions_of_bonding": 2, "is_polar": false, "nearest_neighbours_Å": {"Al–F": 1.78, "In–F": 2.31}, "neighbours": {"In": "3 F (1 at 2.31, 1 at 2.44 and 1 at 2.57 Å) [InF₃, with angles of 73, 75 and 108°; 2 more F at 2.90 to 2.94 Å]", "Al": "6 F (2 at 1.78, 2 at 1.80 and 2 at 1.87 Å) [AlF₆ octahedron]", "F1": "2 Al at 1.87 Å (140° apart)", "F2": "1 Al at 1.80 Å and 2 In at 2.44 and 2.57 Å", "F3": "1 Al at 1.78 Å and 1 In at 2.31 Å (Al–F–In 136°)"}, "shortest_distances_of_other_pairs_Å": {"In–In": 3.5, "Al–Al": 3.52, "In–Al": 3.6}, "lowest_mixture_of_other_formulas": [{"formula": "AlF3", "space_group": "R-3c", "share_of_atoms": 0.5, "formation_energy_eV_per_atom": -3.908, "structure_is_from": "the Materials Project"}, {"formula": "InF3", "space_group": "Pnma", "share_of_atoms": 0.333, "formation_energy_eV_per_atom": -2.841, "structure_is_by_analogy": true}, {"formula": "In", "share_of_atoms": 0.167}], "energy_above_that_mixture_meV_per_atom": 42}, "structure": {"cell": {"a": 13.664, "b": 4.985, "c": 7.039, "beta": 94.39}, "sites": [["In", "8f", 0.1706, 0.4692, 0.3216], ["Al", "4a", 0, 0, 0], ["F", "4e", 0, 0.1287, 0.25], ["F", "8f", 0.0632, 0.2993, 0.5812], ["F", "8f", 0.1155, 0.1574, 0.9757]], "relaxed_in": "r²SCAN+rVV10", "before_relaxation": {"source": "a calculated one from the Alexandria database", "space_group": "C2/c", "cell": {"a": 13.765, "b": 5.353, "c": 7.277, "beta": 95.31}, "sites": [["In", "8f", 0.1667, 0.4815, 0.331], ["Al", "4a", 0, 0, 0], ["F", "4e", 0, 0.1022, 0.25], ["F", "8f", 0.0645, 0.2864, 0.5701], ["F", "8f", 0.1161, 0.1562, 0.9866]]}}, "notes_on_the_results": {"notes": ["Through its 3 F, In shares corners with 2 In (In–F–In 90°) and 3 Al. Through its 6 F, Al shares corners with 6 In and 2 Al (Al–F–Al 140°).", "The strongest bonds, judged by their lengths, form layers, and the shortest contact between those is In–F at 3.29 Å.", "The InF₃ in the mixture lies 9 meV per atom below a measured form, which is in space group R-3c (COD 1535574).", "Another structure of this formula, one built by analogy in space group Cmcm, lies 54 meV per atom above the crystal.", "No moments survive from a start with parallel spins.", "The band gap is indirect, from a point near k = (0.22, 0, −0.33) to a point near k = (0.02, 0.29, 0). The least direct gap lies at a point near k = (0, 0.25, 0). Here k is in the reciprocal axes of the conventional cell."]}, "run_times": {"relaxation_and_ground_state": ["The learned potential PET-MAD, first guess at the structure, which DFT may not use (16 atoms): 20 s on 4 vCPUs (AMD EPYC).", "r²SCAN+rVV10 single point (16 atoms, 48 k-points, spin-polarised): 5 s on 16 vCPUs (AMD EPYC).", "r²SCAN+rVV10 relaxation, 2 runs (16 atoms): 11 s (162 k-points, 2 steps) and 12 s (48 k-points, 8 steps) on 16 vCPUs (AMD EPYC).", "r²SCAN+rVV10 single point with band energies, 3 runs (16 atoms, 50 k-points): from 5 s (bands at 42 k-points) to 6 s (bands at 93 k-points) on 16 vCPUs (AMD EPYC), summing to 16 s.", "r²SCAN+rVV10 single point with band energies (16 atoms, 50 k-points, bands at 15 k-points): 6 s on 4 vCPUs (AMD EPYC).", "Together these used 13 vCPU-minutes."]}}